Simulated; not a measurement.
{"formula": "Sr2MnGe2OS6", "space_group": "P-42_1m", "property": "Bader charges", "method": {"name": "r²SCAN, with Bader's analysis of the density", "program": "our DFT code", "known_error": "In our tests on over 100 crystals, our DFT code's and VASP's mean charges of an element differed by 0.01 e in the median, and by about 0.3 e at most, in perchlorates, where our DFT code's match a calculation with all the electrons."}, "notes": ["A Bader charge is not an oxidation state: in a salt it's usually smaller, and in an alloy it also counts how the atoms share the space.", "Our own script averages the atoms' charges, and gives any maximum of the density on a bond between two like atoms of a non-metal or metalloid to those atoms.", "The remaining notes are on the crystal's structure and ground state.", "r²SCAN can choose the wrong magnetic order, or give one to a crystal that really has none."], "caution": "The crystal's structure or ground state is in some doubt; see the notes after the results.", "structure": {"cell": {"a": 9.544, "c": 6.217}, "sites": [["Sr", "4e", 0.1577, 0.6577, 0.4956], ["Mn", "2a", 0, 0, 0], ["Ge", "4e", 0.3748, 0.8748, 0.0847], ["O", "2c", 0, 0.5, 0.7971], ["S", "4e", 0.3663, 0.8663, 0.7388], ["S", "8f", 0.0621, 0.1796, 0.7487]], "relaxed_in": "r²SCAN", "starting_structure": "a measured one from the Crystallography Open Database"}, "values": {"mean_charges_e": {"Sr": 1.6, "Mn": 1.26, "Ge": 1.66, "O": -1.33, "S": -1.07}, "mean_basin_volumes_Å3": {"Sr": 19.1, "Mn": 13.6, "Ge": 12.2, "O": 15.8, "S": 31.6}}, "ground_state": {"method": "r²SCAN", "program": "our DFT code", "energy_above_hull_meV_per_atom": 0, "magnetic_order": "antiferromagnetic"}, "notes_on_the_results": {"notes": ["The remaining notes are on the crystal's structure and ground state.", "Without a U, the gap in r²SCAN of a compound with moments on an open d shell can be several times too narrow."]}, "run_times": {"this_property": ["Our DFT code, r²SCAN single point with Bader charges (24 atoms, 72 k-points, spin-polarised): 42 s on 16 vCPUs (AMD EPYC)."]}}